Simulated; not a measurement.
{"formula": "Fe2TiO5", "space_group": "Cmcm", "property": "band gap and magnetic moments under pressure", "method": {"name": "r²SCAN+U (U = 2.5 eV on Fe and 1.4 eV on Ti), from cells of slightly less and more volume with the shape and atoms relaxed, at 0 K", "program": "dft", "known_error": "In our tests of r²SCAN on nine mostly stiff crystals without moments, the gap's dE/d ln V was on average 1.0 eV from the measured one and its dE/dP 7 meV per GPa, though a soft crystal's error per GPa can be many times that, and those tests say nothing of a magnet's slopes."}, "notes": ["The remaining notes are on the crystal's structure and ground state.", "A real form can lie above another if it is made at high pressure or temperature. DFT can also misrank two forms, as r²SCAN puts rutile above anatase, and hcp Co above bcc.", "In our tests on oxides, the gap in r²SCAN with a U missed measured ones by 0.5 eV on average, and was about as often too wide as too narrow.", "r²SCAN+U can choose the wrong magnetic order, or give one to a crystal that really has none."], "caution": "Some of these results are doubtful; see the notes after them.", "values": {"gap_slope_with_pressure_meV_per_GPa": 0.1, "gap_slope_with_log_volume_eV": -0.01, "least_direct_gap_slope_with_log_volume_eV": 0.01, "log_moment_slope_with_log_volume": 0.12, "hydrostatic_bulk_modulus_GPa": 188}, "structure": {"cell": {"a": 3.734, "b": 9.875, "c": 9.945}, "sites": [["Fe", "8f", 0, 0.14, 0.0623], ["Ti", "4c", 0, 0.8191, 0.25], ["O", "4c", 0, 0.2527, 0.25], ["O", "8f", 0, 0.0474, 0.6188], ["O", "8f", 0, 0.3064, 0.5783]], "relaxed_in": "r²SCAN+U (U = 2.5 eV on Fe and 1.4 eV on Ti)", "starting_structure": "a calculated one from the Materials Project"}, "ground_state": {"method": "r²SCAN+U", "program": "dft", "energy_above_hull_meV_per_atom": 28, "band_gap_eV": 2.59, "magnetic_order": "antiferromagnetic"}, "notes_on_the_results": {"notes": ["With 2% less and more volume (steps of 0.02 in ln V), and the shape and atoms relaxed, in the same magnetic order, the pressure changes by +3.92 and −3.60 GPa, which is a bulk modulus of 188 GPa. Each 1% of volume changes a by 0.23%, b by 0.38% and c by 0.39%.", "The r²SCAN+U gap changes by −1 meV when squeezed and by −1 meV when stretched, so dE/d ln V is −0.01 eV and dE/dP is 0.1 meV per GPa. The two sides differ, so that slope is rough.", "The least direct gap changes by −1 meV when squeezed and by −1 meV when stretched, so its dE/d ln V is 0.01 eV and its dE/dP is 0.0 meV per GPa. The two sides differ, so that slope is rough.", "The integral of the spin density's size, which is 1.12 μB per atom, changes by −0.25% when squeezed and by +0.24% when stretched, so d ln m/d ln V is 0.12.", "A slope of under 1 eV in the volume is within the method's error, so even its sign is unsure.", "The remaining notes are on the crystal's structure and ground state.", "Another structure of this formula, one from the Materials Project in space group Cmc2_1, lies 9 meV per atom below the crystal."]}, "run_times": {"this_property": ["r²SCAN+U relaxation in a fixed cell, 7 runs (32 atoms, 120 k-points, spin-polarised): from 62 s (1 step) to 2.6 min (5 steps) on 16 vCPUs (AMD EPYC), summing to 12 min.", "r²SCAN+U single point with band energies, 3 runs (32 atoms, 120 k-points, spin-polarised): from 37 s (bands at 36 k-points) to 93 s (bands at 79 k-points) on 16 vCPUs, summing to 2.9 min.", "Together these used 4.0 vCPU-hours."]}}